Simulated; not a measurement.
{"formula": "Pd3Bi2Se2", "space_group": "I2_13", "property": "electric field gradients and quadrupole couplings", "method": {"name": "r²SCAN", "program": "dft", "known_error": "In our tests on 74 crystals, 83 quadrupole couplings of various elements lay typically 10% from the measured ones, and within 25% four times in five, though small ones can be far off."}, "notes": ["The gradients are for atoms at rest. Vzz is the tensor's principal value of largest size. A coupling is the size of eQVzz/h, for the isotope's tabulated quadrupole moment Q (Stone, IAEA, INDC(NDS)-0833, 2021, and for Bi arXiv:2503.19488). The gradients are calculated with harder PAW data than usual, which can change the gradients at elements other than Bi by about a tenth.", "Spin–orbit coupling is left out, which can move the gradients at and beside Bi. In our tests it moved some heavy elements' by next to nothing, and Bi's in Bi₂Se₃ by over half."], "caution": "Some of these results are doubtful; see the notes after them.", "structure": {"cell": {"a": 8.517}, "sites": [["Pd", "12b", 0.2835, 0, 0.25], ["Bi", "8a", 0.015, 0.015, 0.015], ["Se", "8a", 0.2858, 0.2858, 0.2858]], "relaxed_in": "r²SCAN", "starting_structure": "a calculated one from the Alexandria database"}, "values": {"sites": {"Pd": {"Vzz_1e21_V_per_m2": null}, "Bi": {"Vzz_1e21_V_per_m2": 22.9, "asymmetry": 0.0, "Vzz_axis": "along ⟨111⟩", "isotope": "209Bi", "quadrupole_coupling_size_MHz": 233, "highest_NQR_line_MHz": 38.9}, "Se": {"Vzz_1e21_V_per_m2": 1.69, "asymmetry": 0.0}}}, "ground_state": {"method": "r²SCAN", "program": "dft", "energy_above_hull_meV_per_atom": 4, "magnetic_order": "none"}, "notes_on_the_results": {"notes": ["In 10²¹ V/m², Vzz comes out as −7.05 (asymmetry 0.21) at Pd. That isn't given as a value, since it's what is left of large parts that cancel, on which our codes have disagreed.", "Among the atoms of Bi, Vzz lies along 4 different directions.", "By Löwdin's projections, Bi's p orbital along the axis of Vzz holds 0.93 electrons, and the two across it 0.99 each on average. These counts move charge from anions to cations, so they compare only between sites with like neighbours, and to about 0.03 electron. In our tests an imbalance of under 0.2 electron followed the gradient poorly.", "At Se, a coarser mesh of k-points may change the gradient by up to a quarter, or by 0.04 × 10²¹ V/m² where it is small."]}, "run_times": {"this_property": ["r²SCAN single point with electric field gradients (14 atoms, 9×9×9 k-mesh, 800 eV cutoff): 33 s on 16 vCPUs (AMD EPYC).", "r²SCAN single point with electric field gradients (14 atoms, 256 k-points, 800 eV cutoff): 61 s on 4 vCPUs (AMD EPYC).", "r²SCAN single point (14 atoms, 256 k-points): 37 s on 4 vCPUs (AMD EPYC).", "Together these used 15 vCPU-minutes."]}}